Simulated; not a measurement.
{"formula": "CaH2", "space_group": "P6_3/mmc", "property": "band gap", "method": {"name": "HSE06, without phonons or spin–orbit coupling, but for the values that name the coupling", "program": "dft", "known_error": "In our tests on 150 semiconductors to which it gave 1 to 4 eV, HSE06 missed the measured gap by 0.3 eV on average, and was up to about 1 eV too narrow in ionic ones."}, "notes": ["HSE06's band edges were sought on its k-mesh, at points where the ground state's bands lie at or near their edges, and where its own levels pointed to a narrower gap. So a place that symmetry doesn't fix is usually taken from those bands, and is only rough.", "Coordinates of k are in the reciprocal axes of the conventional cell.", "The remaining notes are on the crystal's structure and ground state.", "A real form can lie above another if it is made at high pressure or temperature. DFT can also misrank two forms, as r²SCAN puts rutile above anatase, and hcp Co above bcc."], "values": {"band_gap_eV": 1.5, "gap_type": "indirect", "valence_top_at": "Γ", "conduction_bottom_at": "H", "least_direct_gap_eV": 3.44, "least_direct_gap_at": "near k = (0, 0, 0.17)", "band_gap_with_spin_orbit_eV": 1.5}, "structure": {"cell": {"a": 3.798, "c": 5.334}, "sites": [["Ca", "2c", "1/3", "2/3", 0.25], ["H", "2a", 0, 0, 0], ["H", "2d", "1/3", "2/3", 0.75]], "relaxed_in": "r²SCAN", "starting_structure": "a calculated one from the Materials Project"}, "ground_state": {"method": "r²SCAN", "program": "dft", "energy_above_hull_meV_per_atom": 61, "band_gap_eV": 1.11, "magnetic_order": "none"}, "notes_on_the_results": {"notes": ["Spin–orbit coupling doesn't change the gap in r²SCAN on this structure, and so is taken not to change HSE06's.", "The remaining notes are on the crystal's structure and ground state.", "The crystal lies 61 meV per atom above another structure of this formula, a measured one (COD 4103660) in space group Pnma."]}, "run_times": {"this_property": ["HSE06 single point with band energies (6 atoms, 245 k-points, bands at 2 k-points): 10 s on 16 vCPUs (AMD EPYC).", "r²SCAN+SOC single point with band energies (6 atoms, 180 k-points, with a search for the band edges over many further k-points): 5 s on 16 vCPUs (AMD EPYC).", "Together these used 4.0 vCPU-minutes.", "Of these, the runs added for a study of the band edges with spin–orbit coupling (methods run: r²SCAN+SOC) used 80 vCPU-seconds.", "A calculation may also rest on runs that weren't added for it."]}}